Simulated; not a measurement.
{"formula": "HfTi2ZnN", "space_group": "P4/mmm", "property": "Bader charges", "method": {"name": "r²SCAN, with Bader's analysis of the density", "program": "our DFT code", "known_error": "In our tests on over 100 crystals, our DFT code's and VASP's mean charges of an element differed by 0.01 e in the median, and by about 0.3 e at most, in perchlorates, where our DFT code's match a calculation with all the electrons."}, "notes": ["A Bader charge is not an oxidation state: in a salt it's usually smaller, and in an alloy it also counts how the atoms share the space.", "Our own script averages the atoms' charges, and gives any maximum of the density on a bond between two like atoms of a non-metal or metalloid to those atoms.", "Electrons between the atoms, as in an electride, count as an atom's unless the density has a maximum there.", "The values leave out spin–orbit coupling."], "caution": "The crystal's structure or ground state is in some doubt; see the notes after the results.", "values": {"mean_charges_e": {"Hf": 1.3, "Ti": 1.15, "Zn": -1.48, "N": -2.12}, "mean_basin_volumes_Å3": {"Hf": 15.4, "Ti": 11.9, "Zn": 22.4, "N": 11.7}}, "structure": {"cell": {"a": 4.086, "c": 4.4}, "sites": [["Hf", "1a", 0, 0, 0], ["Ti", "2e", 0, 0.5, 0.5], ["Zn", "1c", 0.5, 0.5, 0], ["N", "1b", 0, 0, 0.5]], "relaxed_in": "r²SCAN", "starting_structure": "a calculated one from the Alexandria database"}, "ground_state": {"method": "r²SCAN", "program": "our DFT code", "energy_above_hull_meV_per_atom": 67, "magnetic_order": "ferromagnetic", "kind_of_order_is_decided_in_this_method": false}, "notes_on_the_results": {"notes": ["The remaining notes are on the crystal's structure and ground state.", "The magnetic order is undecided, since the lowest states are too close to rank with confidence. DFT often gives a metal weak moments that the real one lacks, so this one's may not be real."]}, "run_times": {"this_property": ["Our DFT code, r²SCAN single point with Bader charges (5 atoms, 1,152 k-points, spin-polarised): 47 s on 4 vCPUs (AMD EPYC)."]}}